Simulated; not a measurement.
{"formula": "ScMg2Pt3", "space_group": "P4/mmm", "property": "electric field gradients and quadrupole couplings", "method": {"name": "r²SCAN", "program": "dft", "known_error": "These runs use's own PAW data, which differ from the ground state's."}, "notes": ["The gradients are for atoms at rest. Vzz is the tensor's principal value of largest size. A coupling is the size of eQVzz/h, for the isotope's tabulated quadrupole moment Q (Stone, IAEA, INDC(NDS)-0833, 2021). A site's number counts its element's sites in the structure's order.", "Spin–orbit coupling is left out, which can move the gradients at and beside Pt. In our tests it moved some heavy elements' by next to nothing, and Bi's in Bi₂Se₃ by over half."], "caution": "Some of these results are doubtful; see the notes after them.", "structure": {"cell": {"a": 3.303, "c": 8.947}, "sites": [["Sc", "1a", 0, 0, 0], ["Mg", "2g", 0, 0, 0.34], ["Pt", "1d", 0.5, 0.5, 0.5], ["Pt", "2h", 0.5, 0.5, 0.1702]], "relaxed_in": "r²SCAN", "starting_structure": "a calculated one from the Alexandria database"}, "values": {"sites": {"Sc": {"Vzz_1e21_V_per_m2": 1.66, "asymmetry": 0.0, "isotope": "45Sc", "quadrupole_coupling_size_MHz": 8.8, "highest_NQR_line_MHz": 1.89}, "Mg": {"Vzz_1e21_V_per_m2": 0.46, "asymmetry": 0.0, "isotope": "25Mg", "quadrupole_coupling_size_MHz": 2.22, "highest_NQR_line_MHz": 0.667}, "Pt1": {"Vzz_1e21_V_per_m2": -12.6, "asymmetry": 0.0, "Vzz_axis": "along c (towards a neighbouring Pt)"}, "Pt2": {"Vzz_1e21_V_per_m2": -16.1, "asymmetry": 0.0, "Vzz_axis": "along c (towards a neighbouring Pt)"}}}, "ground_state": {"method": "r²SCAN", "program": "dft", "energy_above_hull_meV_per_atom": 7, "magnetic_order": "none"}, "notes_on_the_results": {"notes": ["By Löwdin's projections in the DFT code, Pt1's d orbitals hold 9.43 electrons, and dxy + dx²−y² − (dxz + dyz)/2 − dz² is +0.10, with z along the axis of Vzz; Pt2's d orbitals hold 9.19 electrons, and dxy + dx²−y² − (dxz + dyz)/2 − dz² is +0.07, with z along the axis of Vzz. These counts move charge from anions to cations, so they compare only between sites with like neighbours, and to about 0.03 electron. A positive imbalance makes Vzz more positive, but uneven p orbitals, which aren't counted, often outweigh it.", "The gradient at Pt1 and Pt2 is what is left of large parts that cancel.", "At Sc and Mg, a coarser mesh of k-points may change the gradient by up to a quarter, or by 0.04 × 10²¹ V/m² where it is small.", "We haven't compared a gradient at Pt1 and Pt2 with measurement, so the known error doesn't cover it."]}, "run_times": {"this_property": ["r²SCAN single point with electric field gradients (6 atoms, 3,888 k-points): 73 s on 4 vCPUs (Intel Xeon).", "r²SCAN single point with electric field gradients on a coarser k-mesh as a check (6 atoms, 1,960 k-points): 16 s on 4 vCPUs (Intel Xeon).", "r²SCAN single point (6 atoms, 968 k-points): 14 s on 4 vCPUs (AMD EPYC).", "Together these used 6.9 vCPU-minutes."]}}